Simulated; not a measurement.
{"formula": "Sr2RhRuO6", "space_group": "R-3", "property": "dielectric response", "method": {"name": "PBEsol+U (U = 3.5 eV on Ru) perturbation theory, at 0 K", "program": "dft", "known_error": "In our tests of PBEsol on magnetic insulators, nearly all with a U, the electronic permittivity was typically 17% above the measured one (17 crystals, whose mean errors ran from 5 to 40%), and the static one typically 15% off, mostly too high, and at worst by about 43% (19, many measured at room temperature), but no tested crystal had a moment on a 4d or 5d metal."}, "notes": ["The remaining notes are on the crystal's structure and ground state.", "r²SCAN can choose the wrong magnetic order, or give one to a crystal that really has none."], "caution": "The crystal's structure or ground state is in some doubt; see the notes after the results.", "structure": {"cell": {"a": 5.618, "c": 13.327}, "sites": [["Sr", "6c", 0, 0, 0.2494], ["Rh", "3a", 0, 0, 0], ["Ru", "3b", 0, 0, 0.5], ["O", "18f", 0.0074, 0.4427, 0.2492]], "relaxed_in": "r²SCAN", "starting_structure": "a calculated one from the Alexandria database"}, "values": {"static_permittivity": null, "electronic_permittivity": null, "ionic_permittivity": null, "refractive_index": null, "principal_refractive_indices": null, "birefringence": null, "reflectance_below_the_gap": null, "electronic_polarisability_Å3_per_formula_unit": null, "static_permittivity_tensor": null, "electronic_permittivity_tensor": null, "born_charges_e": null, "infrared_active_frequencies_cm-1": null, "permittivity_that_each_adds": null, "other_optical_frequencies_cm-1": null, "highest_polar_longitudinal_frequency_cm-1": null}, "ground_state": {"method": "r²SCAN", "program": "dft", "energy_above_hull_meV_per_atom": 0, "magnetic_order": "ferromagnetic"}, "notes_on_the_results": {"notes": ["No permittivity is given. In r²SCAN the gap is under 0.3 eV, so the crystal was relaxed again in PBEsol+U, with a U of 3.5 eV on Ru. These results are for that crystal, and the structure that is given is the one from which it began. The new cell is 1.8% smaller, and its gap on the k-mesh is 0.01 eV. In PBEsol+U the crystal has no gap, so it screens a steady field completely.", "The remaining notes are on the crystal's structure and ground state.", "Without a U, the gap in r²SCAN of a compound with moments on an open d shell can be several times too narrow.", "The ground state leaves out spin–orbit coupling, which is strong on Ru, and can change or remove the moments, and with them the order and any gap."]}, "run_times": {"this_property": ["PBEsol+U single point, 12 runs (10 atoms, spin-polarised): from 6 s (50 k-points, light settings) to 23 s (4×4×4 k-mesh) on 4 vCPUs (Intel Xeon), summing to 2.2 min.", "PBEsol+U single point (10 atoms, 9×9×9 k-mesh, spin-polarised): 11 s on 16 vCPUs (Intel Xeon).", "PBEsol+U search for the lowest filling of the orbitals, 2 runs (10 atoms, 3×3×3 k-mesh, spin-polarised, light settings): 5 to 6 s each on 4 vCPUs (Intel Xeon).", "PBEsol+U relaxation (10 atoms, 7×7×7 k-mesh, spin-polarised, 6 steps): 16 s on 16 vCPUs (Intel Xeon).", "PBEsol+U single point with band energies, 6 runs (10 atoms, 9×9×9 k-mesh, spin-polarised): from 6 s (bands at 22 k-points) to 38 s (bands at 587 k-points) on 16 vCPUs, summing to 1.7 min.", "Together these used 44 vCPU-minutes."]}}